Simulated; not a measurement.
{"formula": "ReCl5", "space_group": "P2_1/c", "property": "magnetic ground state among collinear orders", "method": {"name": "r²SCAN+rVV10", "program": "dft", "known_error": "On oxides and halides that come out as metals without a U in our tests, it told rightly whether a magnet has a net moment or is an antiferromagnet in 25 of 44, and gave moments to 32 of 38 that have no magnetic order. Its competing phases and elements may have used any of our builds. Put on one zero, their energies agreed within 0.13 meV per atom in nine of ten, but about one magnetic run in fifty ended in another state."}, "notes": ["The moments are spins alone, and a site's is that within a sphere whose radius is about 0.4 of its atom's shortest bond. That holds only a third to three quarters of a 4d or 5d ion's spin.", "A label such as Re1 counts that element's sites, in the structure's order.", "The values with spin–orbit coupling rest on a further run, with no atom moved and the spins started along c. All the others leave it out.", "The polarisation is averaged over about 0.1 eV.", "Without a U, r²SCAN+rVV10 can turn an insulating oxide or halide with moments into a metal.", "The magnetic orders were compared without spin–orbit coupling, which is strong on Re, and can change which is lowest.", "r²SCAN+rVV10 can give a metal moments that are too large, or that the real one lacks, and can choose the wrong order."], "caution": "Some of these results are doubtful; see the notes after them.", "values": {"magnetic_order": "ferromagnetic", "kind_of_order_is_decided_in_this_method": true, "net_moment_μB_per_formula_unit": 2.0, "magnetisation_T": 0.16, "site_moments_μB": {"Re1": 1.13, "Re2": 1.16, "Cl5": 0.07, "Cl7": 0.09, "Cl9": 0.06, "Cl10": 0.09}, "spin_polarisation_at_fermi_level_percent": 100, "whole_band_gap_of_the_insulating_spin_eV": 2.08, "with_spin_orbit": {"sizes_of_spin_moments_μB": {"Re": 1.1}, "net_spin_moment_μB_per_formula_unit": 1.94}, "without_it_on_the_same_k_points": {"sizes_of_spin_moments_μB": {"Re": 1.15}, "net_spin_moment_μB_per_formula_unit": 2.0}, "list_of_orders": [{"order": "parallel spins", "energy_meV_per_magnetic_atom": 0}, {"order": "spins opposed in all of the Re1–Re2 pairs at 3.72 Å, none at 5.74 Å, none of the Re2–Re2 pairs at 5.77 Å and none of the Re1–Re2 pairs at 5.92 Å", "energy_meV_per_magnetic_atom": 13.6}, {"order": "spins opposed in none of the Re1–Re2 pairs at 3.72 Å, none at 5.74 Å, all of the Re2–Re2 pairs at 5.77 Å and none of the Re1–Re2 pairs at 5.92 Å", "energy_meV_per_magnetic_atom": 15.6}]}, "structure": {"cell": {"a": 9.139, "b": 11.33, "c": 11.918, "beta": 108.83}, "sites": [["Re", "4e", 0.1192, 0.1271, 0.3153], ["Re", "4e", 0.3112, 0.6228, 0.2915], ["Cl", "4e", 0.0947, 0.509, 0.1564], ["Cl", "4e", 0.0945, 0.2431, 0.4628], ["Cl", "4e", 0.0972, 0.0091, 0.157], ["Cl", "4e", 0.098, 0.7412, 0.3192], ["Cl", "4e", 0.2924, 0.2457, 0.2767], ["Cl", "4e", 0.2888, 0.5072, 0.4406], ["Cl", "4e", 0.2956, 0.0085, 0.4396], ["Cl", "4e", 0.2934, 0.7441, 0.136], ["Cl", "4e", 0.4827, 0.5024, 0.2527], ["Cl", "4e", 0.488, 0.7398, 0.4183]], "relaxed_in": "r²SCAN+rVV10", "starting_structure": "a calculated one from the Materials Project"}, "ground_state": {"method": "r²SCAN+rVV10", "program": "dft", "energy_above_hull_meV_per_atom": 0}, "notes_on_the_results": {"notes": ["By their coarse meshes of k-points, the list's energies can be several meV off.", "This is the lowest state found from 25 collinear starts. The list's distances and energies, per Re, are from rougher runs with fewer k-points, on the structure relaxed from parallel spins. With the two compared states relaxed and with the full k-points, the best other state lies 9.9 meV per Re higher. The list leaves out further states, from +19.0 up.", "It is a half-metal, with its gap in the minority spin. The crystal's molecules are separate and have unpaired electrons, so the run could miss a gap that needs those to stay on their own molecules, or the molecules to distort or pair up."]}}